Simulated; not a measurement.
{"material": "Pm-3m LaMg(100) on I4/mmm TiAl₃(001)", "family": "joints between two conductors", "design": {"substrate": "TiAl3", "film": "LaMg", "fit": 1}, "method": "One abrupt interface between two stoichiometric slabs in vacuum, at 0 K, with the film strained to the substrate. Indices are on the axes of each space group's standard setting. Each crystal was relaxed beforehand in r²SCAN+rVV10 in VASP. The learned potential PET-MAD ranked its faces and endings, and with D3 chose the arrangement, and but for magnetic metals and some other magnets set the film's thinning and inner displacements and each slab's far face, which DFT holds as they are. r²SCAN+rVV10 in our DFT code (PAW, 480 eV, dipole correction) relaxed up to 6 Å on each side of the interface, and the same atoms of each slab alone, for up to three pairs of endings. The values are those of the pair with the highest work of separation less the cost of its two cuts, which is the potential's less what the bare slabs gain in DFT.", "check_against_measurements": {"summary": "The works were compared with published values for 30 pairs. The 6 pairs of solid elements, whose values rest on estimated surface energies, were 0.27 J/m² off (root mean square), but the 24 of a metal on a carbide, nitride or boride, mostly measured as liquid drops and then raised by 28% (the median by which the solid metals' calculated surface energies exceed their liquids' measured surface tensions), were 1.3 J/m² too high on average, and their differences hardly beat predicting none (1.15 against 1.26 J/m²). The work functions of 41 faces, nearly all of elements, were 0.31 eV off, and 0.11 eV too low on average. Works between other compounds, and the distance, are unchecked. About a fifth of the library was added after this comparison: most of its magnets, ordered alloys and semimetals, every crystal of over 24 atoms, and those with Pr, Nd or a noble gas.", "properties": {"work of separation": {"bar": "missed, with an error in a change of 1.18 J/m², against a bar of 0.45 and 1.44 for predicting no change", "least_change_taken_as_resolved": "1.45 J/m²"}, "contact potential": {"bar": "missed, with an error in a change of 0.41 eV, against a bar of 0.30 and 0.82 for predicting no change", "least_change_taken_as_resolved": "0.45 eV"}}}, "warnings": ["Nothing tests how far the two crystals would react in time, or whether this interface could be grown. Other faces, endings or oxygen contents can give very different values."], "substrate": {"formula": "TiAl3", "space_group": "I4/mmm", "lattice_lengths_A": [3.816, 3.816, 8.548], "face": "(001)", "cells_in_the_ending": 1, "outer_planes_before_relaxing": "TiAl, Al₂ at 2.1 Å", "on_the_relaxed_bare_face": "each element's outermost atom lies at a depth of 0.0 Å for Al and 0.1 Å for Ti", "bare_work_function_eV": 4.34}, "film": {"formula": "LaMg", "space_group": "Pm-3m", "lattice_lengths_A": [3.963, 3.963, 3.963], "face": "(100)", "cells_in_the_ending": 1, "outer_planes_before_relaxing": "La, Mg at 2.0 Å", "on_the_relaxed_bare_face": "each element's outermost atom lies at a depth of 0.0 Å for La and 1.8 Å for Mg", "note": "The lattice lengths are the unstrained crystal's, and the bare levels the strained film's.", "bare_work_function_eV": 2.52}, "fit": "9 cells of LaMg(100) on 10 of TiAl₃(001), with [001] along [130], in 145.6 Å² and 174 atoms; the film is strained by +1.5% and +1.5% in the plane and −2.4% along its normal", "values": {"work_of_separation_J_per_m2": 2.17, "shortest_distance_across_A": 2.79, "contact_potential_eV": -1.81}, "standard_errors": {"work_of_separation_J_per_m2": 0.18, "contact_potential_eV": 0.57, "shortest_distance_across_A": 0.07}, "definitions": {"work_of_separation_J_per_m2": "The energy to part the interface into two relaxed slabs, with the film still strained.", "shortest_distance_across_A": "The shortest distance between an atom of the substrate and one of the film.", "contact_potential_eV": "The film's work function less the substrate's, on the bare faces that join.", "standard_errors": "Rough allowances for tied endings, a field in a slab, charge in r²SCAN's bands or a semimetal's gap on the k-mesh. They aren't statistical, and leave out the method's own error."}, "search": ["the learned potential PET-MAD, with D3's dispersion, relaxed 32 placings of 4 pairs of endings, and has a work of separation of 2.13 J/m² for this one", "TiAl₃ ends, before relaxing and in one cell of its face, in TiAl, Al₂ at 2.1 Å", "LaMg ends, before relaxing and in one cell of its face, in La, Mg at 2.0 Å"], "other_endings": ["in the same DFT with TiAl₃ ending in Al₂, TiAl at 2.1 Å, which ranks 0.11 J/m² behind: contact potential −1.70 eV and work of separation 2.05 J/m², with a bare work function of 4.22 eV for TiAl₃ and La–Al nearest across (its joined cell's furthest atom, of La, moved 0.56 Å)", "in the same DFT with TiAl₃ ending in Al₂, TiAl at 2.1 Å and LaMg ending in Mg, La at 2.0 Å, which ranks 0.35 J/m² behind: contact potential −0.68 eV and work of separation 1.80 J/m², with a bare work function of 4.22 eV for TiAl₃, a bare work function of 3.54 eV for LaMg and Mg–Al nearest across (its joined cell's furthest atom, of Mg, moved 1.23 Å; less sure, for a rearranged joined cell and a slab that may have changed form)", "another pair of endings ties with the first, in this ranking or in the potential's alone, so its values could have come first"], "bonding": "shortest distance across 2.79 Å (La–Ti, the film's atom first); contacts within 1.17 times their covalent radii and 0.7 Å of both atoms' shortest: La–Ti 8.2 per nm² at 2.79–3.39 Å, La–Al 11.0 per nm² at 2.95–3.78 Å", "structure": {"cell_A": [[3.816, 11.447, 0.0], [-11.447, 3.816, 0.0], [0.0, 0.0, 36.0]], "symbols": "Al Al Ti Al Al Al Ti Al Al Al Ti Al Al Al Ti Al Al Al Ti Al Al Al Ti Al Al Al Ti Al Al Al Ti Al Al Al Ti Al Al Al Ti Al Al Al Ti Al Al Al Ti Al Al Al Ti Al Al Al Ti Al Al Al Ti Al Al Al Ti Al Al Al Ti Al Al Al Ti Al Al Al Ti Al Al Al Ti Al Al Al Ti Al Al Al Ti Al Al Al Ti Al Al Al Ti Al Al Al Ti Al Al Al Ti Al Al Al Ti Al Al Al Ti Al Al Al Ti Al Al Al Ti Al Mg La Mg La Mg La Mg La Mg La Mg La Mg La Mg La Mg La Mg La Mg La Mg La Mg La Mg La Mg La Mg La Mg La Mg La Mg La Mg La Mg La Mg La Mg La Mg La Mg La Mg La Mg La", "substrate_atoms": 120, "positions_from_the_learned_potential_A": [[-5.73, 7.63, 6.55], [-3.82, 5.72, 6.55], [-3.81, 7.63, 8.59], [-5.72, 5.72, 8.65], [-3.82, 5.72, 10.73], [-5.72, 7.63, 10.73], [-5.72, 5.72, 12.85], [-3.81, 7.64, 12.87], [-5.72, 7.65, 14.97], [-3.8, 5.73, 14.98], [-7.64, 3.84, 17.16], [-5.7, 5.79, 17.04], [-5.73, 11.45, 6.55], [-3.82, 9.54, 6.55], [-3.81, 11.45, 8.59], [-5.72, 9.54, 8.65], [-3.82, 9.54, 10.73], [-5.72, 11.45, 10.73], [-5.72, 9.54, 12.85], [-3.81, 11.44, 12.87], [-5.72, 11.43, 14.98], [-3.79, 9.54, 14.98], [-7.66, 7.62, 17.16], [-5.77, 9.53, 17.05], [-9.54, 3.82, 6.55], [-3.82, 13.36, 6.55], [-7.63, 3.81, 8.59], [-5.72, 13.35, 8.65], [-3.82, 13.35, 10.73], [-9.54, 3.82, 10.73], [-5.72, 13.35, 12.85], [-7.63, 3.81, 12.85], [-9.53, 3.78, 14.96], [-3.8, 13.35, 14.97], [-7.63, 11.45, 17.11], [-5.65, 13.33, 17.04], [-1.91, 7.63, 6.55], [0.0, 5.72, 6.55], [0.0, 7.63, 8.59], [-1.91, 5.72, 8.65], [-0.0, 5.72, 10.73], [-1.91, 7.63, 10.73], [-1.91, 5.72, 12.85], [-0.01, 7.64, 12.87], [-1.91, 7.65, 14.98], [-0.01, 5.73, 14.97], [-3.82, 3.81, 17.11], [-1.9, 5.68, 17.05], [-1.91, 11.45, 6.55], [0.0, 9.54, 6.55], [0.0, 11.45, 8.59], [-1.91, 9.54, 8.65], [-0.0, 9.54, 10.73], [-1.91, 11.45, 10.73], [-1.91, 9.54, 12.85], [-0.0, 11.44, 12.87], [-1.91, 11.42, 14.98], [-0.03, 9.54, 14.98], [-3.74, 7.66, 17.09], [-1.9, 9.54, 18.14], [-5.73, 3.82, 6.55], [-3.82, 1.91, 6.55], [-3.81, 3.81, 8.59], [-1.91, 13.35, 8.65], [-3.82, 1.91, 10.73], [-5.72, 3.82, 10.73], [-1.9, 13.35, 12.85], [-3.82, 3.82, 12.86], [-5.72, 3.82, 14.98], [-3.83, 1.9, 14.98], [-3.79, 11.37, 17.09], [-5.73, 1.95, 17.05], [-9.54, 7.63, 6.55], [-7.63, 5.72, 6.55], [-7.63, 7.63, 8.59], [-9.54, 5.72, 8.65], [-7.63, 5.72, 10.73], [-9.54, 7.63, 10.73], [-9.54, 5.72, 12.86], [-7.63, 7.64, 12.85], [-9.55, 7.66, 14.96], [-7.6, 5.73, 14.96], [-11.42, 3.82, 17.17], [-9.54, 5.72, 16.82], [1.91, 7.63, 6.55], [-7.63, 9.54, 6.55], [-7.63, 11.45, 8.59], [1.91, 5.72, 8.65], [-7.63, 9.54, 10.73], [1.91, 7.63, 10.73], [1.91, 5.73, 12.85], [-7.63, 11.45, 12.86], [1.9, 7.64, 14.98], [-7.64, 9.54, 14.98], [0.01, 3.78, 17.16], [1.84, 5.75, 17.04], [1.91, 11.45, 6.55], [-7.63, 13.36, 6.55], [-7.63, 15.26, 8.59], [1.91, 9.54, 8.65], [-7.63, 13.35, 10.73], [1.91, 11.45, 10.73], [1.91, 9.53, 12.85], [3.81, 11.44, 12.85], [1.9, 11.43, 14.97], [-7.63, 13.35, 14.98], [-0.03, 7.7, 17.09], [1.95, 9.55, 17.04], [-1.91, 3.82, 6.55], [0.0, 1.91, 6.55], [0.0, 3.81, 8.59], [-1.91, 1.91, 8.65], [-0.0, 1.91, 10.73], [-1.91, 3.82, 10.73], [-1.91, 1.91, 12.85], [-0.0, 3.82, 12.85], [-1.91, 3.81, 14.98], [-0.03, 1.9, 14.96], [-0.07, 11.42, 17.09], [-1.94, 1.83, 17.04], [-4.43, 1.9, 29.45], [-3.16, 12.08, 27.53], [-4.43, 1.91, 25.6], [-3.13, 12.08, 23.68], [-4.4, 1.85, 21.79], [-3.01, 12.23, 19.69], [-3.16, 5.72, 29.45], [-5.71, 4.45, 27.53], [-3.16, 5.72, 25.6], [-5.7, 4.46, 23.68], [-3.18, 5.78, 21.79], [-5.69, 4.49, 19.8], [-1.89, 9.53, 29.45], [-4.44, 8.27, 27.53], [-1.89, 9.54, 25.6], [-4.43, 8.3, 23.68], [-1.9, 9.53, 21.59], [-4.6, 8.41, 19.67], [-0.62, 0.63, 29.45], [0.65, 10.81, 27.53], [-0.62, 0.64, 25.6], [0.64, 10.77, 23.68], [-0.62, 0.61, 21.78], [0.8, 10.65, 19.68], [0.65, 4.45, 29.45], [-1.89, 3.18, 27.53], [0.65, 4.45, 25.6], [-1.9, 3.17, 23.69], [0.63, 4.45, 21.78], [-1.91, 3.14, 19.8], [1.93, 8.26, 29.45], [-0.62, 6.99, 27.53], [1.93, 8.27, 25.6], [-0.66, 7.0, 23.68], [1.86, 8.23, 21.8], [-0.77, 6.84, 19.67], [-8.25, 3.17, 29.45], [-6.98, 13.35, 27.53], [-8.25, 3.18, 25.6], [-6.98, 13.34, 23.69], [-8.23, 3.18, 21.79], [-6.94, 13.33, 19.81], [-6.98, 6.99, 29.45], [-9.52, 5.72, 27.53], [-6.98, 7.0, 25.6], [-9.53, 5.72, 23.7], [-6.98, 7.02, 21.79], [-9.51, 5.72, 19.78], [-5.71, 10.81, 29.45], [-8.25, 9.54, 27.53], [-5.71, 10.81, 25.6], [-8.26, 9.55, 23.69], [-5.64, 10.83, 21.8], [-8.28, 9.56, 19.8]], "relaxed_positions_A": [[-5.73, 7.63, 6.55], [-3.82, 5.72, 6.55], [-3.81, 7.63, 8.59], [-5.72, 5.72, 8.65], [-3.82, 5.72, 10.73], [-5.72, 7.63, 10.73], [-5.72, 5.73, 12.86], [-3.81, 7.64, 12.89], [-5.72, 7.64, 15.0], [-3.8, 5.73, 15.0], [-7.66, 3.82, 17.21], [-5.72, 5.76, 17.06], [-5.73, 11.45, 6.55], [-3.82, 9.54, 6.55], [-3.81, 11.45, 8.59], [-5.72, 9.54, 8.65], [-3.82, 9.54, 10.73], [-5.72, 11.45, 10.73], [-5.73, 9.54, 12.86], [-3.81, 11.44, 12.89], [-5.72, 11.43, 15.0], [-3.78, 9.53, 15.02], [-7.64, 7.6, 17.21], [-5.76, 9.52, 17.06], [-9.54, 3.82, 6.55], [-3.82, 13.36, 6.55], [-7.63, 3.81, 8.59], [-5.72, 13.35, 8.65], [-3.82, 13.35, 10.73], [-9.54, 3.82, 10.73], [-5.72, 13.36, 12.86], [-7.63, 3.81, 12.87], [-9.54, 3.79, 14.98], [-3.81, 13.35, 15.0], [-7.63, 11.45, 17.16], [-5.69, 13.35, 17.05], [-1.91, 7.63, 6.55], [0.0, 5.72, 6.55], [0.0, 7.63, 8.59], [-1.91, 5.72, 8.65], [-0.0, 5.72, 10.73], [-1.91, 7.63, 10.73], [-1.91, 5.72, 12.86], [-0.0, 7.64, 12.89], [-1.9, 7.66, 15.02], [-0.01, 5.73, 15.0], [-3.82, 3.81, 17.16], [-1.89, 5.69, 17.06], [-1.91, 11.45, 6.55], [0.0, 9.54, 6.55], [0.0, 11.45, 8.59], [-1.91, 9.54, 8.65], [-0.0, 9.54, 10.73], [-1.91, 11.45, 10.73], [-1.91, 9.54, 12.87], [-0.01, 11.44, 12.89], [-1.92, 11.41, 15.02], [-0.03, 9.55, 15.02], [-3.77, 7.64, 17.12], [-1.91, 9.54, 17.93], [-5.73, 3.82, 6.55], [-3.82, 1.91, 6.55], [-3.81, 3.81, 8.59], [-1.91, 13.35, 8.65], [-3.82, 1.91, 10.73], [-5.72, 3.82, 10.73], [-1.91, 13.36, 12.86], [-3.82, 3.82, 12.88], [-5.72, 3.81, 15.0], [-3.83, 1.9, 15.0], [-3.81, 11.4, 17.12], [-5.74, 1.94, 17.05], [-9.54, 7.63, 6.55], [-7.63, 5.72, 6.55], [-7.63, 7.63, 8.59], [-9.54, 5.72, 8.65], [-7.63, 5.72, 10.73], [-9.54, 7.63, 10.73], [-9.54, 5.72, 12.86], [-7.63, 7.63, 12.87], [-9.54, 7.66, 14.98], [-7.6, 5.72, 14.98], [-11.44, 3.84, 17.21], [-9.54, 5.72, 16.84], [1.91, 7.63, 6.55], [-7.63, 9.54, 6.55], [-7.63, 11.45, 8.59], [1.91, 5.72, 8.65], [-7.63, 9.54, 10.73], [1.91, 7.63, 10.73], [1.9, 5.72, 12.86], [-7.63, 11.45, 12.88], [1.9, 7.64, 15.0], [-7.63, 9.54, 15.01], [0.03, 3.81, 17.21], [1.88, 5.72, 17.06], [1.91, 11.45, 6.55], [-7.63, 13.36, 6.55], [-7.63, 15.26, 8.59], [1.91, 9.54, 8.65], [-7.63, 13.35, 10.73], [1.91, 11.45, 10.73], [1.91, 9.54, 12.86], [3.81, 11.44, 12.87], [1.9, 11.44, 15.0], [-7.63, 13.35, 15.0], [-0.01, 7.67, 17.12], [1.94, 9.56, 17.05], [-1.91, 3.82, 6.55], [0.0, 1.91, 6.55], [0.0, 3.81, 8.59], [-1.91, 1.91, 8.65], [-0.0, 1.91, 10.73], [-1.91, 3.82, 10.73], [-1.91, 1.9, 12.86], [-0.0, 3.82, 12.87], [-1.91, 3.82, 15.0], [-0.03, 1.91, 14.98], [-0.04, 11.44, 17.12], [-1.91, 1.87, 17.05], [-4.44, 1.9, 29.42], [-3.17, 12.08, 27.5], [-4.44, 1.91, 25.56], [-3.13, 12.09, 23.61], [-4.42, 1.84, 21.78], [-3.1, 12.27, 19.69], [-3.17, 5.72, 29.42], [-5.71, 4.45, 27.5], [-3.17, 5.72, 25.56], [-5.7, 4.46, 23.63], [-3.19, 5.79, 21.78], [-5.74, 4.47, 19.87], [-1.9, 9.53, 29.42], [-4.44, 8.26, 27.5], [-1.9, 9.54, 25.56], [-4.44, 8.3, 23.61], [-1.9, 9.54, 21.58], [-4.63, 8.33, 19.69], [-0.62, 0.63, 29.42], [0.65, 10.81, 27.5], [-0.62, 0.64, 25.56], [0.65, 10.78, 23.61], [-0.61, 0.63, 21.8], [0.83, 10.74, 19.69], [0.65, 4.44, 29.42], [-1.9, 3.18, 27.5], [0.65, 4.45, 25.56], [-1.91, 3.17, 23.63], [0.64, 4.44, 21.8], [-1.87, 3.15, 19.87], [1.92, 8.26, 29.42], [-0.63, 6.99, 27.5], [1.92, 8.27, 25.56], [-0.66, 6.99, 23.61], [1.85, 8.24, 21.78], [-0.69, 6.81, 19.69], [-8.25, 3.17, 29.42], [-6.98, 13.35, 27.5], [-8.25, 3.18, 25.56], [-6.97, 13.34, 23.63], [-8.25, 3.19, 21.81], [-6.96, 13.38, 19.87], [-6.98, 6.99, 29.42], [-9.53, 5.72, 27.5], [-6.98, 6.99, 25.56], [-9.53, 5.72, 23.67], [-6.99, 7.0, 21.81], [-9.52, 5.72, 19.79], [-5.71, 10.8, 29.42], [-8.26, 9.54, 27.5], [-5.71, 10.81, 25.56], [-8.27, 9.55, 23.63], [-5.64, 10.83, 21.78], [-8.28, 9.52, 19.87]], "largest_force_eV_per_A": 0.045}, "run_times": ["structure search with the learned potential PET-MAD and D3 (174 atoms): 336 s on 16 vCPUs (AMD EPYC).", "r²SCAN+rVV10 relaxation of a slab in our DFT code, 5 runs (120 to 174 atoms): 59 to 966 s each on 16 vCPUs (AMD EPYC, Intel Xeon).", "r²SCAN+rVV10 single point of a slab in our DFT code (174 atoms): 517 s on 60 vCPUs (Intel Xeon).", "r²SCAN+rVV10 single point of a slab in our DFT code, 4 runs (120 to 174 atoms): 39 to 1,226 s each on 16 vCPUs (AMD EPYC, Intel Xeon).", "r²SCAN+rVV10 relaxation of a slab in our DFT code, 2 runs (54 atoms): 271 to 367 s each on 16 vCPUs (Intel Xeon).", "r²SCAN+rVV10 single point of a slab in our DFT code, 2 runs (54 atoms): 248 to 407 s each on 16 vCPUs (AMD EPYC, Intel Xeon)."]}